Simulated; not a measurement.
{"formula": "ZrO2", "space_group": "P2_1/c", "property": "point defect", "of": {"defect": "Ta on Zr's site"}, "method": {"name": "HSE06 supercell at one k-point, with the atoms relaxed from where r²SCAN left them after a search in PBEsol, and corrected for its size, with r²SCAN's changes of energy in a larger supercell of 144 atoms", "program": "VASP 6.6.1, with our DFT code for the band gap and the permittivities, and pydefect 0.10.1 for the correction", "known_error": "Twenty donors' levels were 0.13 eV from measured ones on average, but the eight deeper than 0.1 eV were 0.3 off and the worst 1.2; those tests had no larger supercell and no relaxation in the hybrid."}, "notes": ["Charges from +1 to −1 were calculated, in a supercell of 72 atoms whose images lie 9.6 Å apart. There, at one mean-value k-point, away from Γ, VASP relaxed 19 defect structures with PBEsol, and then, with r²SCAN, the best at each charge that the defect held. A relaxation stops, often at its first step in the second functional, once it is predicted to gain under 4 meV more in the first or 8 meV in the second, and that gain is counted. One that runs out of steps may have up to 50 meV left. The size correction (after Kumagai and Oba) uses a static permittivity of 17 to 23 by axis.", "Where Ta has a partly filled d or f shell, its levels are less sure, since its starting structures and spins are r²SCAN's, and a hybrid too can misplace such a shell.", "Only the nearest neighbours are listed, so longer bonds may be left out.", "The remaining notes are on the crystal's structure and ground state.", "The gap in r²SCAN is typically 20 to 30% too narrow, by our tests."], "caution": "Some of these results are doubtful; see the notes after them.", "values": {"host_band_gap_eV": 5.26, "stable_charges": [1, 0], "further_charges_may_be_stable": true, "transition_levels": [{"charges": "+1/0", "above_valence_band_eV": 4.57, "below_conduction_band_eV": 0.69}], "capture_of_a_carrier": {"charge_before": 0, "captures": "hole", "zero_phonon_line_eV": 4.57, "relaxation_energy_eV": 0.84, "mean_phonon_energy_meV": 81, "huang_rhys_factor": 10.4, "classical_barrier_to_nonradiative_capture_eV": 4.11, "emission_peak_if_radiative_eV": 3.72, "emission_width_at_300_K_eV": 0.64}}, "structure": {"cell": {"a": 5.154, "b": 5.225, "c": 5.332, "beta": 99.41}, "sites": [["Zr", "4e", 0.2239, 0.0422, 0.2903], ["O", "4e", 0.0503, 0.7427, 0.5222], ["O", "4e", 0.4313, 0.1674, 0.6551]], "relaxed_in": "r²SCAN", "starting_structure": "a measured one from the Crystallography Open Database"}, "ground_state": {"method": "r²SCAN", "program": "our DFT code", "energy_above_hull_meV_per_atom": 0, "magnetic_order": "none"}, "notes_on_the_results": {"notes": ["VASP then relaxed the perfect cell and four of the defect's structures in HSE06, on the same lattice. The perfect cell's atoms moved by up to 0.01 Å, which gained 0.03 eV, and the defect's structures were given the same moves beforehand. The valence-band top is the perfect cell's highest level, moved by r²SCAN's step from its k-point to the true top. The gap of 5.26 eV is HSE06's by our DFT code on r²SCAN's structure, plus the 0.05 eV by which relaxing widened it at the cell's k-point.", "With r²SCAN, VASP also relaxed the states that are stable or nearly so in a larger supercell, of 144 atoms whose images lie 12.5 Å apart, and corrected them likewise. That changed their energies by 0.00 eV at +1, 0.00 eV at 0 and −0.07 eV at −1. HSE06 wasn't run in that cell, and its energies at those charges are given the same changes.", "As the Fermi level rises through the gap, the defect's charge goes from +1 to 0. (+1/0) lies 4.57 eV above the valence-band top and 0.69 eV below the conduction-band bottom. No negative state was found to be stable in the gap (but no starting structure put a second electron into the first one's distortion).", "Counting from the valence-band top, the study from r²SCAN's energies, in HSE06's gap of 5.21 eV on r²SCAN's structure, has (+1/0) at 4.31 eV. That study's energy at a charge of 0 isn't plain r²SCAN's, whose self-interaction tends to spread a carrier. The trapped electron's energy is taken from its orbital, as calculated in the same structure without that carrier.", "At a charge of +1, it has 7 O at 1.94 to 2.22 Å, where Zr had 7 O at 2.05 to 2.27 Å. At a charge of 0, with one unpaired electron and 82% of the atoms' spin on one Ta, it has 7 O at 2.02 to 2.24 Å, where Zr had 7 O at 2.05 to 2.27 Å.", "The defect's own relaxation in HSE06 gained 0.01 eV at +1, 0.01 eV at 0 and 0.21 eV at −1. With self-interaction taken out, the study in r²SCAN traps an electron 0.90 eV from the conduction-band bottom, at a charge of 0. Methods can differ by half an eV or more on such a carrier, even on one structure.", "At a charge of 0 the defect can capture a hole from the valence-band top, which frees 4.57 eV. The atoms then move, by 1.2 amu^½ Å in mass-weighted distance, and give 0.84 eV to phonons, so the emission peaks at 3.72 eV. Of that relaxation, 0.34 eV is the correction for the cell's size, mostly for the ions' polarisation beyond it. The motion and its forces are only those within the cell. By the forces that set off that motion, the phonons' mean energy is 81 meV, and so the Huang–Rhys factor is 10. That makes the band 0.62 eV wide at half its height in the cold, and 0.64 eV at 300 K. The two states' parabolas cross 4.1 eV up, which is the classical barrier to capture without light. Any error in HSE06's gap passes into these energies. Stiff modes rule the phonons' mean energy, so the Huang–Rhys factor is a lower bound. In our one test, HSE06 put the emission of C in GaN 0.6 eV too low.", "HSE06 often makes so wide a gap too narrow, by a few tenths of an eV or, in the widest, by over 2 eV, so levels may lie further from one edge or both than is given, and one just inside the true gap may be missed."]}, "run_times": {"this_property": ["Our DFT code, r²SCAN single point (12 atoms, 72 k-points): 8 s on 4 vCPUs (AMD EPYC).", "Our DFT code, HSE06 single point with band energies (12 atoms, 40 k-points, bands at 5 k-points): 29 s on 16 vCPUs (AMD EPYC).", "Our DFT code, r²SCAN single point with band energies (12 atoms, 126 k-points, bands at 4 k-points): 7 s on 4 vCPUs (AMD EPYC).", "Our DFT code, r²SCAN DFPT Γ-point phonons, permittivity and Born charges with their ground state (12 atoms, 72 k-points, further k-points of its own for the field's response): 28 s on 16 vCPUs (Intel Xeon).", "pydefect, finite-size charge corrections, 32 runs: 2 to 4 s each on 4 vCPUs, summing to 76 s.", "Its runs, timed or not, include those on the perfect crystal, and the semilocal search for the defect's structures."]}}